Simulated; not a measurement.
{"material": "amorphous Zr₀.₇P₀.₃O₁.₈₄N₀.₂ on 4H-SiC", "family": "amorphous insulators on GaN and silicon carbide", "design": {"channel": "4H-SiC", "host": "Zr", "guest": "P", "share": 0.3, "nitrogen": 0.1}, "what": "one cell of amorphous Zr₀.₇P₀.₃O₁.₈₄N₀.₂", "formula": "Zr23N6O62P10", "method": "Quenched from the melt with the learned potential PET-MAD, which also gave the vibrations, and relaxed with its cell in r²SCAN (our DFT code). The gap with vibrations is from one snapshot, so its difference from the gap at rest is noisy. A gap is at Γ. It passes over one filled level for every 20 anions, and up to as many empty ones that are spread over fewer than ten atoms. The optical permittivity is from r²SCAN in VASP.", "check_against_measurements": {"summary": "Barriers for holes were compared with 18 photoemission values from three groups, mostly of simple oxides on GaN. A change of insulator within one group's values was 0.63 eV off, against 1.03 eV for predicting no change, but among the metal oxides alone it was hardly better than predicting no change. Barriers for electrons failed the same check (1.6 eV off, no better than no change), and oxynitrides, the interface's own dipole and the other properties are unchecked.", "properties": {"barrier for holes": {"bar": "missed, with an error in a change of 0.63 eV, where 0.5 was allowed and predicting no change gives 1.03", "least_change_taken_as_resolved": "0.65 eV"}}, "failed": {"barrier for electrons": "an error in a change of 1.63 eV, against a bar of 0.50 and 1.60 for predicting no change"}}, "known_limit": "Against 12 measured cases on GaN and SiC, ten of this method's conduction edges were within about 0.8 eV, as often high as low. MgO's was about 3 eV too low, and that of an oxide of Al and Ti 1.5 eV too high. So a change in the barrier for electrons between insulators was no better than predicting none.", "caveats": ["By our own rule, a cell is partly crystallised if its cations' strongest Bragg peak is over half a perfect crystal's. Glassy ones have 0.15 to 0.4 of it, and some lie between.", "The hybrid's gaps of these glasses can miss those of real films by about 2 eV either way. Silica's is 9.9 eV against a measured 8.9 (Afanas'ev and Stesmans, 2000), and MgO's barriers on GaN are 2.3 eV for holes and 0.1 for electrons, against a measured 1.2 and 2.8 (Supardan and colleagues, 2019)."], "quench_ps": 14.4, "partly_crystallised": false, "density_g_cm3": 4.102, "optical_permittivity_zz": 3.739, "gap_ev": {"r2scan": 4.192, "hse06": 5.184, "dielectric_dependent_pbe0": 6.105, "dielectric_dependent_pbe0_with_vibrations": 5.934}, "cations": {"P": {"anions_around": 4.0, "median_bond_angstrom": 1.542}, "Zr": {"anions_around": 6.174, "median_bond_angstrom": 2.136}}, "largest_force_left_ev_angstrom": 0.043, "structure_from_learned_potential": {"lattice_angstrom": [[11.271, 0.0, 0.0], [0.0, 11.271, 0.0], [0.0, 0.0, 11.271]], "sites_fractional": [["O", 0.0591, 0.0751, 0.0945], ["O", 0.0242, 0.2466, 0.8139], ["O", 0.6492, 0.4391, 0.0474], ["O", 0.0061, 0.6539, 0.4863], ["Zr", 0.5072, 0.6032, 0.6933], ["O", 0.7899, 0.2757, 0.4598], ["O", 0.1493, 0.3114, 0.1839], ["O", 0.1393, 0.7157, 0.0471], ["N", 0.4293, 0.9934, 0.9232], ["P", 0.6922, 0.7797, 0.409], ["P", 0.2682, 0.7003, 0.5781], ["O", 0.068, 0.4724, 0.81], ["O", 0.5214, 0.9942, 0.6315], ["P", 0.5887, 0.1109, 0.6059], ["O", 0.5556, 0.6479, 0.0323], ["O", 0.0318, 0.632, 0.2325], ["P", 0.0173, 0.6777, 0.1062], ["O", 0.6499, 0.9812, 0.8345], ["O", 0.0116, 0.0951, 0.6002], ["O", 0.2615, 0.9648, 0.0858], ["Zr", 0.1342, 0.5973, 0.3781], ["O", 0.7402, 0.6036, 0.9236], ["O", 0.5689, 0.1969, 0.7103], ["Zr", 0.5513, 0.8397, 0.9294], ["O", 0.2574, 0.5586, 0.2424], ["Zr", 0.2869, 0.3796, 0.2655], ["Zr", 0.8834, 0.1214, 0.4721], ["O", 0.8304, 0.1647, 0.8601], ["O", 0.6014, 0.1684, 0.2484], ["O", 0.5042, 0.964, 0.2875], ["Zr", 0.7856, 0.0186, 0.9664], ["N", 0.5756, 0.7569, 0.7621], ["O", 0.8615, 0.3089, 0.2506], ["Zr", 0.0979, 0.0352, 0.7482], ["P", 0.316, 0.922, 0.9694], ["O", 0.8496, 0.3841, 0.8522], ["P", 0.9033, 0.2702, 0.8979], ["Zr", 0.2328, 0.7048, 0.8751], ["Zr", 0.6629, 0.8775, 0.6648], ["O", 0.6706, 0.3989, 0.3115], ["O", 0.4553, 0.2909, 0.9599], ["Zr", 0.9001, 0.559, 0.8504], ["N", 0.3699, 0.7843, 0.9773], ["O", 0.404, 0.7083, 0.5716], ["Zr", 0.55, 0.5229, 0.3763], ["Zr", 0.848, 0.6109, 0.5196], ["Zr", 0.0102, 0.2089, 0.1945], ["Zr", 0.6885, 0.0062, 0.2265], ["O", 0.2317, 0.7545, 0.4545], ["O", 0.5414, 0.1664, 0.4914], ["O", 0.2143, 0.7554, 0.6865], ["O", 0.4052, 0.4296, 0.4197], ["O", 0.6376, 0.1598, 0.0115], ["O", 0.2903, 0.2306, 0.4414], ["O", 0.5789, 0.8225, 0.4719], ["O", 0.7059, 0.6437, 0.3901], ["N", 0.9524, 0.9427, 0.8954], ["O", 0.3942, 0.4117, 0.6896], ["O", 0.7874, 0.0271, 0.3685], ["O", 0.9435, 0.2782, 0.0229], ["Zr", 0.2894, 0.3887, 0.549], ["P", 0.9461, 0.8406, 0.7943], ["O", 0.2318, 0.0651, 0.6517], ["O", 0.2251, 0.322, 0.8566], ["Zr", 0.551, 0.2977, 0.1287], ["O", 0.8622, 0.4711, 0.4048], ["O", 0.9591, 0.5849, 0.0288], ["O", 0.3483, 0.6026, 0.7862], ["O", 0.3038, 0.5466, 0.9928], ["O", 0.3176, 0.7878, 0.2222], ["O", 0.4824, 0.6686, 0.3035], ["O", 0.7206, 0.0695, 0.5999], ["O", 0.3071, 0.9972, 0.4019], ["O", 0.1639, 0.4267, 0.4045], ["O", 0.0032, 0.7206, 0.8347], ["O", 0.0198, 0.8849, 0.6882], ["O", 0.8181, 0.82, 0.7557], ["O", 0.5876, 0.5388, 0.5519], ["O", 0.7126, 0.8315, 0.2887], ["P", 0.7972, 0.3628, 0.3551], ["Zr", 0.0811, 0.9187, 0.04], ["O", 0.6667, 0.9052, 0.0534], ["O", 0.843, 0.5706, 0.6859], ["O", 0.553, 0.5055, 0.859], ["N", 0.1992, 0.9073, 0.882], ["Zr", 0.3798, 0.642, 0.1384], ["O", 0.3932, 0.2341, 0.2128], ["Zr", 0.3995, 0.8325, 0.3623], ["Zr", 0.3715, 0.4321, 0.875], ["Zr", 0.5295, 0.1367, 0.8794], ["P", 0.6269, 0.5473, 0.9706], ["N", 0.033, 0.1347, 0.3662], ["O", 0.1412, 0.3312, 0.6499], ["O", 0.4566, 0.4524, 0.1888], ["O", 0.2299, 0.569, 0.5615], ["P", 0.117, 0.3503, 0.781], ["O", 0.8263, 0.0646, 0.1276], ["O", 0.7833, 0.7973, 0.5147], ["Zr", 0.174, 0.0989, 0.4787], ["Zr", 0.4406, 0.1228, 0.345], ["O", 0.955, 0.7993, 0.1122]]}, "structure_after_r2scan": {"lattice_angstrom": [[11.267, 0.309, 0.084], [0.309, 11.42, -0.385], [0.084, -0.385, 10.984]], "sites_fractional": [["O", 0.053, 0.102, 0.0721], ["O", 0.0416, 0.2349, 0.8189], ["O", 0.6556, 0.4354, 0.0531], ["O", 0.9822, 0.6363, 0.4865], ["Zr", 0.5285, 0.5921, 0.6975], ["O", 0.7717, 0.2617, 0.4576], ["O", 0.156, 0.3227, 0.1779], ["O", 0.1352, 0.7303, 0.047], ["N", 0.4215, 0.9961, 0.9424], ["P", 0.6838, 0.7712, 0.3991], ["P", 0.2855, 0.698, 0.584], ["O", 0.0729, 0.4551, 0.8012], ["O", 0.5132, 0.998, 0.6313], ["P", 0.5818, 0.1083, 0.6077], ["O", 0.5512, 0.6425, 0.0365], ["O", 0.033, 0.6555, 0.2377], ["P", 0.0163, 0.696, 0.1099], ["O", 0.6369, 0.9783, 0.8324], ["O", 0.0105, 0.0843, 0.5992], ["O", 0.2471, 0.9742, 0.1058], ["Zr", 0.1289, 0.6148, 0.3882], ["O", 0.7441, 0.593, 0.9344], ["O", 0.561, 0.196, 0.7199], ["Zr", 0.5469, 0.84, 0.9327], ["O", 0.2545, 0.5681, 0.2448], ["Zr", 0.2897, 0.3925, 0.2611], ["Zr", 0.8869, 0.1159, 0.4693], ["O", 0.848, 0.1632, 0.8716], ["O", 0.6062, 0.1574, 0.2485], ["O", 0.5022, 0.9643, 0.2821], ["Zr", 0.7821, 0.0163, 0.9511], ["N", 0.5789, 0.7543, 0.7577], ["O", 0.8416, 0.2855, 0.2415], ["Zr", 0.0988, 0.0177, 0.7488], ["P", 0.3084, 0.9295, 0.9855], ["O", 0.8583, 0.3759, 0.8347], ["P", 0.9125, 0.2736, 0.8988], ["Zr", 0.243, 0.711, 0.8792], ["Zr", 0.6559, 0.8744, 0.6595], ["O", 0.6531, 0.3862, 0.3105], ["O", 0.4583, 0.298, 0.9659], ["Zr", 0.9065, 0.5518, 0.8503], ["N", 0.3689, 0.7919, 0.9874], ["O", 0.4186, 0.6666, 0.5616], ["Zr", 0.5382, 0.5326, 0.3722], ["Zr", 0.8228, 0.594, 0.5203], ["Zr", 0.0185, 0.2289, 0.1942], ["Zr", 0.6975, 0.9954, 0.224], ["O", 0.2436, 0.7565, 0.4663], ["O", 0.5347, 0.164, 0.4944], ["O", 0.2551, 0.7743, 0.6982], ["O", 0.4025, 0.4412, 0.4238], ["O", 0.6367, 0.1582, 0.0068], ["O", 0.2931, 0.2445, 0.4364], ["O", 0.5696, 0.8215, 0.4687], ["O", 0.6974, 0.6367, 0.3702], ["N", 0.9536, 0.9345, 0.8908], ["O", 0.3984, 0.4093, 0.6839], ["O", 0.8109, 0.0084, 0.3599], ["O", 0.9462, 0.3077, 0.0259], ["Zr", 0.2848, 0.4013, 0.548], ["P", 0.9488, 0.8309, 0.783], ["O", 0.231, 0.0643, 0.6604], ["O", 0.2413, 0.3153, 0.8477], ["Zr", 0.5638, 0.2978, 0.1356], ["O", 0.8467, 0.4488, 0.4038], ["O", 0.9627, 0.6009, 0.0285], ["O", 0.3658, 0.6025, 0.79], ["O", 0.3014, 0.5527, 0.9907], ["O", 0.3035, 0.7967, 0.2283], ["O", 0.476, 0.6788, 0.301], ["O", 0.7132, 0.061, 0.5966], ["O", 0.3041, 0.0154, 0.4066], ["O", 0.1633, 0.4437, 0.4043], ["O", 0.0013, 0.7099, 0.8194], ["O", 0.0279, 0.8675, 0.6779], ["O", 0.8189, 0.8267, 0.7452], ["O", 0.6195, 0.5337, 0.5468], ["O", 0.7069, 0.8239, 0.2819], ["P", 0.7793, 0.3441, 0.3543], ["Zr", 0.0662, 0.9347, 0.049], ["O", 0.6691, 0.9026, 0.047], ["O", 0.8309, 0.5708, 0.6935], ["O", 0.5645, 0.4933, 0.8588], ["N", 0.1953, 0.9146, 0.8938], ["Zr", 0.3748, 0.6479, 0.1416], ["O", 0.4047, 0.2451, 0.2106], ["Zr", 0.3935, 0.8511, 0.3613], ["Zr", 0.38, 0.4315, 0.8706], ["Zr", 0.5144, 0.1334, 0.8847], ["P", 0.6318, 0.5393, 0.9769], ["N", 0.0354, 0.1545, 0.3693], ["O", 0.1508, 0.3035, 0.6387], ["O", 0.4591, 0.461, 0.1938], ["O", 0.2178, 0.5834, 0.5782], ["P", 0.1284, 0.3316, 0.7768], ["O", 0.8302, 0.0454, 0.1163], ["O", 0.772, 0.7845, 0.509], ["Zr", 0.1731, 0.1259, 0.4938], ["Zr", 0.4399, 0.1295, 0.34], ["O", 0.9485, 0.8169, 0.1216]]}, "run_times": ["r²SCAN and HSE06 on the channel's crystal in our DFT code (8 atoms): 8 s on 16 vCPUs (Intel Xeon).", "melt, quench and vibrations of the glass with PET-MAD, 6 runs (101 atoms): 895 to 1,616 s each on 4 vCPUs (AMD EPYC, Intel Xeon).", "r²SCAN relaxation of the glass in our DFT code, 6 runs (101 atoms): 253 to 1,035 s each on 16 vCPUs (Intel Xeon).", "levels of the glass in our DFT code, once with HSE06 and twice with dielectric-dependent PBE0, 6 runs (101 atoms): 325 to 473 s each on 16 vCPUs (Intel Xeon).", "melt and quench of the insulator on the channel with PET-MAD, 10 runs (280 atoms): 1,413 to 1,715 s each on 16 vCPUs (AMD EPYC).", "r²SCAN relaxation of the stack in our DFT code, 10 runs (376 atoms): 266 to 658 s each on 16 vCPUs (Intel Xeon)."]}